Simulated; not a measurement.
{"formula": "CsRb2ZnCl5", "space_group": "I4/mcm", "property": "effective masses", "method": {"name": "r²SCAN+rVV10 without spin–orbit coupling or phonons, as the bare bands' conductivity masses, averaged over each edge's carriers at 300 K", "program": "The DFT code and BoltzTraP2 26.3.1", "known_error": "We have no test on bands as narrow as its holes', whose masses depend strongly on the functional, and whose real carriers often hop as small polarons, while in our tests the electrons' masses of 12 semiconductors were 8% off HSE06's."}, "notes": ["A carrier's mass is the harmonic mean over directions.", "The distance to the next band is the least at one k-point, among the states within 0.1 eV of the edge.", "Coordinates of k are in the reciprocal axes of the conventional cell.", "The remaining notes are on the crystal's structure and ground state.", "The gap of a halide in r²SCAN+rVV10 is typically 25 to 35% too narrow, by our tests."], "values": {"electron_mass_mₑ": 0.47, "electron_masses_by_direction_mₑ": {"in the ab plane": 0.49, "along c": 0.44}, "electron_density_of_states_mass_mₑ": 0.46, "effective_density_of_conduction_states_at_300_K_per_cm3": 7.8e+18, "conduction_bottom_at": "Γ", "distance_to_the_next_conduction_band_eV": 1.26, "hole_mass_mₑ": 3.4, "hole_masses_by_direction_mₑ": {"in the ab plane": 32, "along c": 1.2}, "hole_density_of_states_mass_mₑ": 6.9, "effective_density_of_valence_states_at_300_K_per_cm3": 4.5e+20, "valence_top_at": "zone-boundary point k = (0, 0, 1)", "distance_to_the_next_valence_band_eV": 0.02}, "structure": {"cell": {"a": 8.777, "c": 14.163}, "sites": [["Cs", "4a", 0, 0, 0.25], ["Rb", "8h", 0.1616, 0.6616, 0], ["Zn", "4b", 0, 0.5, 0.25], ["Cl", "4c", 0, 0, 0], ["Cl", "16l", 0.1432, 0.6432, 0.3483]], "relaxed_in": "r²SCAN+rVV10", "starting_structure": "a calculated one from the Alexandria database"}, "ground_state": {"method": "r²SCAN+rVV10", "program": "dft", "energy_above_hull_meV_per_atom": 0, "magnetic_order": "none"}, "run_times": {"this_property": ["r²SCAN+rVV10 single point with band energies, 5 runs (18 atoms, 16 k-points): from 8 s (bands at 18 k-points) to 94 s (bands at 320 k-points) on 16 vCPUs (Intel Xeon), summing to 4.0 min.", "r²SCAN+rVV10 single point with band energies (18 atoms, 16 k-points, bands at 5 k-points): 7 s on 4 vCPUs (AMD EPYC).", "BoltzTraP2, band interpolation and Boltzmann transport (18 atoms, 7 bands, 359 irreducible k-points): 10 s on 4 vCPUs (AMD EPYC).", "Together these used 66 vCPU-minutes."]}}